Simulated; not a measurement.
{"formula": "CoRuIr2", "space_group": "I4/mmm", "property": "Bader charges", "method": {"name": "r²SCAN, with Bader's analysis of the density", "program": "our DFT code", "known_error": "In our tests on over 100 crystals, our DFT code's and VASP's mean charges of an element differed by 0.01 e in the median, and by about 0.3 e at most, in perchlorates, where our DFT code's match a calculation with all the electrons."}, "notes": ["A Bader charge is not an oxidation state: in a salt it's usually smaller, and in an alloy it also counts how the atoms share the space.", "Our own script averages the atoms' charges, and gives any maximum of the density on a bond between two like atoms of a non-metal or metalloid to those atoms.", "Electrons between the atoms, as in an electride, count as an atom's unless the density has a maximum there.", "The values leave out spin–orbit coupling.", "The remaining notes are on the crystal's structure and ground state.", "r²SCAN puts the magnetic metals Cr, Fe and Co too low in energy beside many of their compounds, so one that has been made can seem unstable, most of all where that element is among its competing phases.", "r²SCAN can give a metal moments that are too large, or that the real one lacks, and can choose the wrong order."], "caution": "The crystal's structure or ground state is in some doubt; see the notes after the results.", "structure": {"cell": {"a": 3.755, "c": 7.547}, "sites": [["Co", "2a", 0, 0, 0], ["Ru", "2b", 0, 0, 0.5], ["Ir", "4d", 0, 0.5, 0.25]], "relaxed_in": "r²SCAN", "starting_structure": "a calculated one from the Alexandria database"}, "values": {"mean_charges_e": {"Co": 0.47, "Ru": 0.24, "Ir": -0.35}, "mean_basin_volumes_Å3": {"Co": 9.6, "Ru": 13.1, "Ir": 15.3}}, "ground_state": {"method": "r²SCAN", "program": "our DFT code", "energy_above_hull_meV_per_atom": 83, "magnetic_order": "ferromagnetic"}, "notes_on_the_results": {"notes": ["The remaining notes are on the crystal's structure and ground state.", "A non-collinear magnetic order, of which none was calculated, is likely to be lower."]}, "run_times": {"this_property": ["Our DFT code, r²SCAN single point with Bader charges (4 atoms, 4,800 k-points, spin-polarised): 2.9 min on 4 vCPUs (Intel Xeon)."]}}